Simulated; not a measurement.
{"formula": "GaF3", "space_group": "R-3c", "property": "relaxed structure and ground state", "method": {"name": "r²SCAN", "program": "VASP 6.6.1", "in_general": "The crystal is relaxed with density functional theory in VASP, a plane-wave PAW code, using r²SCAN, a meta-GGA functional, with spin. DFT starts from a learned potential's guess (PET-MAD or PET-OMat) where that lies near the starting structure, and from the starting structure too where the guess goes far. A few collinear magnetic orders are tried wherever a moment survives, and the relaxation keeps the starting symmetry unless such an order lowers it. All this is at 0 K, for perfectly ordered crystals, without zero-point energy, spin–orbit coupling, a Hubbard U or long-range dispersion forces. VASP gives the energies, forces and stresses, and our own optimiser moves the atoms and the cell, with the stress corrected for the finite cutoff."}, "values": {"volume_Å3_per_atom": 11.58, "density_g_per_cm3": 4.54, "formation_energy_eV_per_atom": -2.891, "cohesive_energy_eV_per_atom": 4.23, "band_gap_eV": 6.1, "least_direct_gap_eV": 6.12, "magnetic_order": "none"}, "structure": {"cell": {"a": 4.944, "c": 13.133}, "sites": [["Ga", "6b", 0, 0, 0], ["F", "18e", 0.3795, 0, 0.25]], "relaxed_in": "r²SCAN", "starting_structure": "a measured one from the Crystallography Open Database", "before_relaxation": {"space_group": "R-3c", "cell": {"a": 5.012, "c": 12.99}, "sites": [["Ga", "6b", 0, 0, 0], ["F", "18e", 0.3924, 0, 0.25]]}}, "measured": ["Measured at an unlisted temperature: a = 5.012 Å and c = 12.990 Å (Zeitschrift für Kristallographie - New Crystal Structures 216, 18, 2001; COD 8100893). The relaxed volume is 1.6% smaller. In the measured cell, the relaxed fractional coordinates put every atom within 0.07 Å of its measured place."], "notes_on_the_results": {"notes": ["Relaxed GaF₃: space group R-3c, 8 atoms in the primitive cell, 11.58 Å³ per atom, 4.54 g/cm³", "Neighbours: Ga has 6 F at 1.89 Å [GaF₆ octahedron]. F has 2 Ga at 1.89 Å (143° apart). The shortest Ga–Ga distance is 3.60 Å.", "Formation energy: −2.891 eV per atom, from α-Ga (space group Cmce) and F₂ molecules.", "Cohesive energy: 4.23 eV per atom, from free atoms. The elements' own are Ga 2.84, F 0.84. These all leave out spin–orbit coupling, which usually lowers a free atom's energy more than a bound one's, and so would probably lower the crystal's cohesive energy by up to about 0.02 eV per atom.", "Magnetism: no moments survive from a start with parallel spins.", "Band gap (r²SCAN): 6.10 eV, indirect, from a point near k = (0.11, 0.11, 0) to Γ. At their nearest, the two edges' k-points lie 0.28 Å⁻¹ apart. The least direct gap is 6.12 eV, at Γ. Here k is in the reciprocal axes of the conventional cell."]}, "run_times": {"this_calculation": ["VASP, r²SCAN single point, 2 runs (8 atoms): 69 s (6×6×6 k-mesh) and 70 s (4×4×4 k-mesh, spin-polarised, light settings) on 4 vCPUs (Intel Xeon).", "The learned potential PET-OMat, finite-difference Hessian to precondition DFT's relaxation (8 atoms): 11 s on 4 vCPUs (AMD EPYC).", "VASP, r²SCAN relaxation (8 atoms, 4×4×4 k-mesh, 3 steps): 2.0 min on 4 vCPUs (Intel Xeon).", "VASP, r²SCAN single point with band energies (8 atoms, 100 k-points, bands at 113 k-points): 2.6 min on 4 vCPUs (Intel Xeon).", "Together these used 28 vCPU-minutes."]}}